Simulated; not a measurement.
{"formula": "Ti5Ta2Mo5", "space_group": "C2/m", "property": "orbital make-up of the electronic states", "method": {"name": "r²SCAN, with Löwdin's projections of the states", "program": "our DFT code", "known_error": "In our tests on 61 crystals, our DFT code and VASP agreed within 0.05 eV on a centre and 1 point on a share nine times in ten, but another choice of orbitals often changes a share by 10 to 60% of itself, and typically moves a centre by 0.1 eV, or by 0.3 for an early metal's d and 0.7 for a metal's p."}, "notes": ["Our DFT code projects the states on free atoms' orbitals, made orthogonal by Löwdin's method, and our own script averages over energy, so counts and shares are approximate.", "A shell's centre is the mean energy of the middle 80% of its filled states, over all its element's atoms, and its marks are the means around their 10% and 90% points. Its count includes its share of the bonds, so a formally empty shell has one too.", "Energies are from the Fermi level, and states are counted down to −17 eV. A shell may have gaps between its marks, so its centre is a mean and needn't be a level. Weight in a distant band can pull a mark far out, and the centre too.", "Densities of states are of both spins, and are converged to about 5%, except beside narrow peaks and in dips. Those at the Fermi level are averaged over about 0.1 eV, so beside a steep edge they take in its tail.", "The rest of the states lies in shells that aren't named, such as most elements' outer s, or in no orbital, as between the atoms. Most metals' empty p shells aren't projected on, so their neighbours' counts and shares take in part of that weight.", "These states are calculated without spin–orbit coupling, which would split Ta 5d."], "values": {"filled_shells": {"Ti 3d": {"electrons_per_atom": 2.8, "centre_eV": -1.41, "lower_mark_eV": -3.2, "upper_mark_eV": -0.2}, "Ta 5d": {"electrons_per_atom": 4.1, "centre_eV": -1.77, "lower_mark_eV": -3.5, "upper_mark_eV": -0.4}, "Mo 4d": {"electrons_per_atom": 5.4, "centre_eV": -1.99, "lower_mark_eV": -3.7, "upper_mark_eV": -0.5}}, "states_at_the_fermi_level_per_eV_per_atom": 1.24, "mean_states_per_eV_per_atom_in_ranges_from_the_fermi_level": {"−1.5 to 0 eV": 1.35, "−0.3 to 0 eV": 1.27, "0 to 0.3 eV": 1.06, "0 to 1.5 eV": 0.67}, "shares_at_the_fermi_level_percent": {"Ti 3d": 43, "Mo 4d": 27, "Ta 5d": 14, "the rest": 16}, "states_at_the_fermi_level_per_eV_per_atom_of_its_element": {"Ti 3d": 1.29, "Ta 5d": 1.05, "Mo 4d": 0.79}}, "structure": {"cell": {"a": 13.27, "b": 3.183, "c": 10.293, "beta": 115.31}, "sites": [["Ti", "2a", 0, 0, 0], ["Ti", "4i", 0.0857, 0, 0.7513], ["Ti", "4i", 0.1587, 0, 0.5093], ["Ta", "4i", 0.4055, 0, 0.7474], ["Mo", "2d", 0, 0.5, 0.5], ["Mo", "4i", 0.2486, 0, 0.2419], ["Mo", "4i", 0.3284, 0, 0.9962]], "relaxed_in": "r²SCAN", "starting_structure": "a calculated one from the Alexandria database"}, "ground_state": {"method": "r²SCAN", "program": "our DFT code", "energy_above_hull_meV_per_atom": 78, "magnetic_order": "none"}, "notes_on_the_results": {"notes": ["Within 1.5 eV of the Fermi level the density of states, per eV and atom and averaged over about 0.1 eV, is highest (1.56) at the lower end of that range. Within 1.5 eV of the Fermi level it is lowest (0.44) at +1.15 eV."]}, "run_times": {"this_property": ["Our DFT code, r²SCAN single point with density of states (12 atoms, 12×12×12 k-mesh, 22×22×22 k-mesh for the density of states): 9.0 min on 16 vCPUs (Intel Xeon)."]}}